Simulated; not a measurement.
{"formula": "BaTaVO6", "space_group": "P3", "property": "electric field gradients and quadrupole couplings", "method": {"name": "r²SCAN", "program": "dft", "known_error": "In our tests on 74 crystals, 83 quadrupole couplings of various elements lay typically 10% from the measured ones, and within 25% four times in five, though small ones can be far off."}, "notes": ["The gradients are for atoms at rest. Vzz is the tensor's principal value of largest size. A coupling is the size of eQVzz/h, for the isotope's tabulated quadrupole moment Q (Stone, IAEA, INDC(NDS)-0833, 2021). A site's number counts its element's sites in the structure's order.", "Spin–orbit coupling is left out, which can move the gradients at and beside Ta. In our tests it moved some heavy elements' by next to nothing, and Bi's in Bi₂Se₃ by over half.", "The remaining notes are on the crystal's structure and ground state.", "In our tests on thirteen oxides of pentavalent V, the gap in r²SCAN was from 13% narrower than the measured one to 30% wider, and more often wider."], "caution": "Some of these results are doubtful; see the notes after them.", "structure": {"cell": {"a": 5.196, "c": 5.696}, "sites": [["Ba", "1a", 0, 0, 0], ["Ta", "1b", "1/3", "2/3", 0.4582], ["V", "1c", "2/3", "1/3", 0.5405], ["O", "3d", 0.398, 0.0158, 0.3049], ["O", "3d", 0.4083, 0.3977, 0.6917]], "relaxed_in": "r²SCAN", "starting_structure": "a calculated one from the Alexandria database"}, "values": {"sites": {"Ba": {"Vzz_1e21_V_per_m2": -7.12, "asymmetry": 0.0, "isotope": "137Ba", "quadrupole_coupling_size_MHz": 40.6, "highest_NQR_line_MHz": 20.3}, "Ta": {"Vzz_1e21_V_per_m2": 12.6, "asymmetry": 0.0, "isotope": "181Ta", "quadrupole_coupling_size_MHz": 966, "highest_NQR_line_MHz": 207}, "V": {"Vzz_1e21_V_per_m2": 0.36, "asymmetry": 0.0, "Vzz_axis": "along c", "isotope": "51V", "quadrupole_coupling_size_MHz": 0.451, "highest_NQR_line_MHz": 0.097}, "O1": {"Vzz_1e21_V_per_m2": 2.76, "asymmetry": 0.92, "isotope": "17O", "quadrupole_coupling_size_MHz": 1.71, "highest_NQR_line_MHz": 0.457}, "O2": {"Vzz_1e21_V_per_m2": 1.5, "asymmetry": 0.81, "isotope": "17O", "quadrupole_coupling_size_MHz": 0.931, "highest_NQR_line_MHz": 0.254}}}, "ground_state": {"method": "r²SCAN", "program": "dft", "energy_above_hull_meV_per_atom": 78, "magnetic_order": "none"}, "notes_on_the_results": {"notes": ["By Löwdin's projections, V's d orbitals hold 3.16 electrons, and dxy + dx²−y² − (dxz + dyz)/2 − dz² is +0.06, with z along the axis of Vzz. These counts move charge from anions to cations, so they compare only between sites with like neighbours, and to about 0.03 electron. A positive imbalance makes Vzz more positive, but uneven p orbitals, which aren't counted, often outweigh it.", "Where the asymmetry is near 1, Vzz's sign and axis say little."]}, "run_times": {"this_property": ["r²SCAN single point with electric field gradients (9 atoms, 7×7×7 k-mesh): 14 s on 4 vCPUs (AMD EPYC).", "r²SCAN single point (9 atoms, 7×7×7 k-mesh): 19 s on 4 vCPUs (AMD EPYC).", "Together these used 2.2 vCPU-minutes."]}}